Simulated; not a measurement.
{"formula": "Ti2Ta2In", "space_group": "I4/mmm", "property": "electron–phonon coupling and superconductivity", "method": {"name": "Harmonic phonons and their coupling to the electrons by linear response in PBEsol, with spin–orbit coupling, and then the isotropic Eliashberg equations, with an assumed μ* of 0.13, the conventional value (arXiv:cond-mat/9604124), which we take at the phonons' root mean square energy", "program": "dft", "known_error": "In our tests on 11 heavy superconductors it gave 0.4 to 3.4 times the measured transition temperatures, and typically 0.8 times."}, "notes": ["The mesh of phonons stands for a supercell 14 Å wide. The electrons' smearing of 0.4 eV, with which the phonons were calculated, can hide a weak charge-density wave. For the sums over the Fermi surface, the phonons and their coupling were interpolated onto a much denser mesh.", "Spin fluctuations are left out, and if they are strong here they would lower the transition, or remove it.", "Our own script gets the gap at 0 K, which is Δ and not 2Δ, from the isotropic transition by Mitrović's fit, the coherence length from that gap, and the penetration depth from λ and the plasma energy, as means over directions for a crystal without defects.", "It's in PBEsol since we don't run r²SCAN's linear response with spin–orbit coupling."], "caution": "Some of these results are doubtful; see the notes after them.", "values": {"electron_phonon_coupling_lambda": 0.51, "lambda_by_the_element_that_moves": {"Ti": 0.15, "Ta": 0.24, "In": 0.12}, "three_lowest_branches_share_of_lambda_percent": 33, "most_strongly_coupled_share_of_the_zone_that_gives_half_of_lambda_percent": 43, "superconducting_temperature_K": 1.2, "superconducting_temperature_at_other_mu_star_K": {"0.10": 2.0, "0.16": 0.63}, "superconducting_temperature_anisotropic_K": 1.3, "superconducting_temperature_by_mcmillans_formula_K": 1.4, "superconducting_temperature_by_allen_and_dynes_formula_K": 1.4, "superconducting_gap_meV": 0.18, "gap_spread_percent": 60, "london_penetration_depth_nm": 55, "coherence_length_nm": 280, "sommerfeld_coefficient_with_phonon_enhancement_mJ_per_K2_per_mol_of_formula_units": 17, "states_of_both_spins_at_fermi_level_per_eV_per_atom": 0.94, "plasma_energy_eV": 4.4, "root_mean_square_fermi_speed_1e6_m_per_s": 0.37, "coupling_weighted_logarithmic_mean_phonon_energy_meV": 15, "coupling_weighted_root_mean_square_phonon_energy_meV": 18, "lambda_times_mean_square_phonon_energy_meV2": 170, "phonon_energy_below_which_half_of_lambda_lies_meV": 15, "highest_phonon_energy_meV": 31}, "structure": {"cell": {"a": 3.328, "c": 16.447}, "sites": [["Ti", "4e", 0, 0, 0.3921], ["Ta", "4e", 0, 0, 0.202], ["In", "2a", 0, 0, 0]], "relaxed_in": "r²SCAN", "starting_structure": "a calculated one from the Alexandria database"}, "ground_state": {"method": "r²SCAN", "program": "dft", "energy_above_hull_meV_per_atom": 0, "magnetic_order": "none"}, "notes_on_the_results": {"notes": ["The values aren't for the structure given, but for the one to which it relaxes again in PBEsol without spin–orbit coupling, where its volume is 2.6% smaller.", "The anisotropic transition temperature is from equations that let the gap vary over the Fermi surface, and follow the density of states away from the Fermi level. At a quarter of that temperature, the middle 90% of the states at the Fermi level have gaps of 0.12 to 0.24 meV, a spread of 60% of their mean.", "With an eighth of the points on the mesh for the Fermi surface, λ comes out within 1%, and the transition within 0.1 K. The full mesh's density of states is within 3% of the converged one. The phonons' own mesh wasn't refined. The phonons were calculated directly at none of the wavevectors that would double the primitive cell, so an instability there could be missed."]}, "run_times": {"this_property": ["PBEsol single point, 2 runs (5 atoms): 5 s (100 k-points) and 11 s (1,125 k-points) on 4 vCPUs (Intel Xeon).", "PBEsol relaxation (5 atoms, 512 k-points, 6 steps): 15 s on 4 vCPUs (Intel Xeon).", "PBEsol+SOC DFPT electron–phonon coupling with its ground state, Boltzmann resistivity and Eliashberg equations (5 atoms, 200 k-points, 25-point q-mesh, 5,400-point fine k- and q-mesh): 2.0 h on 60 vCPUs (Intel Xeon).", "Together these used 119 vCPU-hours."]}}